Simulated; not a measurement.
{"formula": "Sc4TeSe3", "space_group": "Pmmm", "property": "plasma frequency and Fermi velocity", "method": {"name": "r²SCAN", "program": "The DFT code and BoltzTraP2 26.3.1", "known_error": "In our tests on 28 metals, its plasma frequencies missed the measured ones by 13% in the median and were mostly too high, most of all in the magnets Fe and FeSn, at 1.7 and 2.6 times the measured."}, "notes": ["BoltzTraP2 interpolated the bands from 1350 irreducible k-points. The sums over the Fermi surface are at 300 K, without spin–orbit coupling. The plasma frequency is Drude's, unscreened. All electrons are taken to have one mean free path λ, which isn't calculated. Correlations that make electrons heavier are left out."], "structure": {"cell": {"a": 3.934, "b": 5.59, "c": 7.893}, "sites": [["Sc", "1a", 0, 0, 0], ["Sc", "1c", 0, 0, 0.5], ["Sc", "2t", 0.5, 0.5, 0.277], ["Te", "1e", 0, 0.5, 0], ["Se", "1g", 0, 0.5, 0.5], ["Se", "2s", 0.5, 0, 0.2516]], "relaxed_in": "r²SCAN", "starting_structure": "a calculated one from the Alexandria database"}, "values": {"plasma_frequency_eV": 4.44, "rms_fermi_velocity_1e5_m_per_s": 5.11, "resistivity_times_mean_free_path_1e-16_ohm_m2": 13.8, "lowest_plasma_frequency_eV": 3.58, "highest_plasma_frequency_eV": 5.22, "resistivity_times_mean_free_path_along_best_axis_1e-16_ohm_m2": 10.6, "resistivity_times_mean_free_path_along_worst_axis_1e-16_ohm_m2": 20.3}, "ground_state": {"method": "r²SCAN", "program": "dft", "energy_above_hull_meV_per_atom": 82, "magnetic_order": "none"}, "notes_on_the_results": {"notes": ["The plasma frequency is 5.22 eV along b, 4.35 along a and 3.58 along c, with a root mean square of 4.44. On their own k-mesh, these sums have 0.63 states per eV and atom at the Fermi level.", "The resistivity times λ is 10.6 × 10⁻¹⁶ Ω m² along b, 13.6 along a and 20.3 along c, with a harmonic mean of 13.8."]}, "run_times": {"this_property": ["r²SCAN single point with band energies (8 atoms, 240 k-points, bands at 84 k-points): 19 s on 4 vCPUs (AMD EPYC).", "r²SCAN single point with band energies, 6 runs (8 atoms, 240 k-points): from 10 s (bands at 210 k-points) to 25 s (bands at 1,350 k-points) on 16 vCPUs (AMD EPYC), summing to 90 s.", "BoltzTraP2, band interpolation and Boltzmann transport, 4 runs (8 atoms, 7 bands): from 4 s (84 irreducible k-points) to 11 s (1,350 irreducible k-points) on 4 vCPUs (Intel Xeon), summing to 25 s.", "Together these used 27 vCPU-minutes."]}}